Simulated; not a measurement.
{"formula": "Sr2CuAu3Ge4", "space_group": "P-4m2", "property": "Bader charges", "method": {"name": "r²SCAN, with Bader's analysis of the density", "program": "our DFT code", "known_error": "In our tests on over 100 crystals, our DFT code's and VASP's mean charges of an element differed by 0.01 e in the median, and by about 0.3 e at most, in perchlorates, where our DFT code's match a calculation with all the electrons."}, "notes": ["Sites are numbered by element in the order of the structure's list, and are given only where an element's atoms differ by 0.05 e or more.", "A Bader charge is not an oxidation state: in a salt it's usually smaller, and in an alloy it also counts how the atoms share the space.", "Our own script averages the atoms' charges, and gives any maximum of the density on a bond between two like atoms of a non-metal or metalloid to those atoms.", "Electrons between the atoms, as in an electride, count as an atom's unless the density has a maximum there.", "The values leave out spin–orbit coupling."], "values": {"mean_charges_e": {"Sr": 1.43, "Cu": -0.06, "Au": -0.93, "Ge": 0.0}, "charges_of_unlike_sites_e": {"Au1": -0.83, "Au2": -0.98, "Ge1": 0.15, "Ge2": 0.15, "Ge3": -0.15}, "mean_basin_volumes_Å3": {"Sr": 18.6, "Cu": 16.3, "Au": 25.5, "Ge": 19.6}}, "structure": {"cell": {"a": 4.408, "c": 10.718}, "sites": [["Sr", "2g", 0, 0.5, 0.2425], ["Cu", "1a", 0, 0, 0], ["Au", "1b", 0.5, 0.5, 0], ["Au", "2g", 0, 0.5, 0.6364], ["Ge", "1c", 0.5, 0.5, 0.5], ["Ge", "1d", 0, 0, 0.5], ["Ge", "2g", 0, 0.5, 0.8754]], "relaxed_in": "r²SCAN", "starting_structure": "a calculated one from the Alexandria database"}, "ground_state": {"method": "r²SCAN", "program": "our DFT code", "energy_above_hull_meV_per_atom": 22, "magnetic_order": "none"}, "run_times": {"this_property": ["Our DFT code, r²SCAN single point with Bader charges (10 atoms, 432 k-points): 50 s on 4 vCPUs (AMD EPYC)."]}}